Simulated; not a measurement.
{"material": "amorphous SiO₂/largely crystalline HfO₂ with an oxide layer of 75% Sn and 25% Tc", "family": "dipole layers between amorphous silica and largely crystalline hafnia", "design": {"dopant": "Tc", "codopant": "Sn", "share": 75}, "added_cations_1e14_per_cm2": {"Sn": 5.44, "Tc": 1.81}, "method": "Learned potentials made this structure. NEP89 quenched the two films, and PET-MAD relaxed them, and then, with every mass set to 25 u, melted the middle of the stack at 5000 K, held it at 3200 K for 4.5 ps, cooled it to 1400 K in 9 ps and then to 100 K, and relaxed it. r²SCAN at 500 eV (PAW, Γ point, dipole correction) then relaxed it for up to 12 steps, towards 0.12 eV/Å. Atoms tagged 0 stayed where the potentials put them, and those tagged 2 moved as one body. The undoped stacks' and crystalline oxides' values were calculated beforehand in the DFT code, with the same PAW files. A threshold shift is the vacuum step of a blank, which is the same stack with a layer of HfO₂, less this stack's. In trials with Tc alone, no chain of bonds joined the silica to the hafnia in 8 of 11 cells. The shift of such a cell is that of two separate faces with the oxide between them, and not of a bonded gate stack.", "check_against_measurements": "This method missed its check: for six elements, differences between mean shifts were 0.32 V off, where 0.25 was allowed and predicting no change gives 0.44. That supports a large change's direction, and not its size. The other quantities are unchecked. No measured shift was compared for Sn. No measured shift was compared for Tc.", "limits": "There is no silicon channel, gate metal or fixed charge, and the layer was put at the interface by hand. The potentials have no explicit long-range electrostatics. PET-MAD's energies favour large dipoles more than r²SCAN's do, so it probably exaggerates differences between layers. The slab's free faces can set its gap. The melt's height is fixed by an assumed volume for each oxide, which the added thickness mostly repeats.", "note": "This is one small glass. Its step scatters from glass to glass by 0.6 to 1.2 V, depending on the layer, so only the mean of many is a prediction. A state's shares are as the DFT code divides it among the atoms, and another division would give other shares.", "zero_of_the_shifts": "The blank only adds HfO₂ to HfO₂, which should shift nothing, yet its vacuum step lies 0.26 ± 0.05 V from that of the stack with no layer, for an unknown cause. So the zero of these shifts is unsure by about that much, and those from the blank were mostly more negative than the measured ones.", "threshold_shift_of_all_cells_V": {"mean": 0.016, "standard_error": 0.079, "cells": 110, "mean_from_the_stack_with_no_layer": 0.303}, "left_out_of_the_mean_because": "the gap was under 0.2 eV", "r2SCAN": {"vacuum_step_hafnia_less_silica_eV": -2.49, "slab_gap_eV": 0.017, "highest_filled_state_shares": {"O": 0.95, "Si": 0.04, "Hf": 0.0, "Sn": 0.0, "Tc": 0.01}, "lowest_empty_state_shares": {"O": 0.45, "Si": 0.0, "Hf": 0.02, "Sn": 0.03, "Tc": 0.5}, "threshold_shift_V": 0.594, "largest_force_left_eV_per_angstrom": 0.133, "dopants": {"Sn": {"effective_coordination_number": 5.13, "oxygen_bond_angstrom": 2.034, "share_of_its_oxygens_on_Si": 0.21, "share_of_its_oxygens_on_Hf": 0.71}, "Tc": {"effective_coordination_number": 4.17, "oxygen_bond_angstrom": 1.771, "share_of_its_oxygens_on_Si": 0.0, "share_of_its_oxygens_on_Hf": 0.33}}, "Si_O_Si_bridges": 44, "oxygens_on_one_Si": 8, "O_O_bonds": 0}, "structure_from_the_learned_potentials": {"cell_angstrom": [10.5, 10.5, 30.0], "elements": "O O O O Si Si O Si Si Si Si O O Si O O O O Si O O O Si O O O Si Si O Si Si Si Si O O O O Si O O O Si O Si O O O O Si O O O O O O Si Si O Si O O O O O Si O O O O Si O O Hf O O O O O O O O O O O O O O Hf O Hf O Hf O O Hf O O O O O Hf Hf O Hf O O O O O Hf O Hf Hf Hf O Hf O Hf O Hf O O O O O O Hf Hf Hf O Hf O O O Hf Hf Hf O O O O Hf Hf O Sn O O O Sn O O O O Tc O Tc Sn Sn O O O O O O Sn O O O Sn O O", "tags": "111001101011111101001001001001000101011101111011100000110100111010100101112111121122211222112212121121212222222112221212121211122212112121121112111111111111111111111111111", "positions_angstrom": [[1.46, 4.332, 11.131], [10.327, 6.366, 13.183], [1.634, 4.595, 13.774], [1.158, 9.436, 7.269], [10.282, 9.322, 8.076], [6.454, 5.584, 12.291], [3.007, 2.642, 12.356], [3.871, 9.848, 6.584], [0.495, 0.872, 13.144], [7.702, 5.45, 6.535], [4.125, 0.122, 9.48], [4.114, 7.058, 10.739], [0.836, 6.744, 10.141], [8.981, 7.222, 13.002], [4.146, 8.626, 12.939], [10.132, 10.481, 12.13], [6.388, 6.367, 6.336], [4.6, 0.862, 13.288], [8.786, 3.986, 8.928], [4.925, 8.612, 6.414], [10.267, 4.487, 9.189], [4.45, 1.598, 8.905], [5.206, 7.167, 7.097], [5.538, 9.957, 9.96], [5.641, 7.363, 8.662], [8.546, 9.056, 5.496], [3.942, 7.153, 12.349], [4.771, 2.083, 7.392], [7.656, 3.997, 5.801], [1.081, 5.221, 9.804], [1.164, 9.407, 5.658], [3.706, 4.853, 7.992], [9.131, 0.048, 5.899], [4.812, 4.945, 9.191], [3.899, 6.18, 7.056], [8.111, 3.528, 10.324], [9.299, 10.493, 7.528], [7.352, 2.875, 11.592], [6.845, 9.729, 12.328], [5.1, 6.16, 12.975], [9.624, 7.906, 7.615], [9.514, 9.519, 10.953], [2.443, 6.727, 12.662], [6.745, 10.491, 10.905], [3.282, 0.375, 10.867], [0.422, 7.996, 5.25], [2.013, 0.353, 13.192], [6.56, 6.125, 10.773], [5.272, 6.363, 9.844], [3.931, 3.467, 7.16], [6.352, 2.299, 7.26], [4.395, 0.877, 6.349], [0.125, 0.099, 5.192], [2.744, 9.601, 5.399], [8.202, 10.204, 10.281], [1.67, 3.56, 12.503], [9.46, 7.758, 5.979], [10.318, 0.911, 14.709], [7.792, 2.586, 6.606], [8.871, 6.288, 5.759], [6.38, 3.973, 12.281], [6.525, 1.591, 11.086], [9.126, 8.118, 11.665], [8.246, 1.367, 5.616], [3.282, 1.034, 12.378], [8.867, 2.793, 7.817], [0.477, 2.46, 12.79], [2.251, 5.004, 8.691], [7.91, 5.144, 8.141], [1.344, 6.223, 13.712], [3.472, 9.816, 8.172], [0.006, 9.436, 9.676], [4.421, 0.688, 20.654], [5.803, 0.607, 18.922], [1.435, 9.448, 24.805], [7.792, 6.107, 13.008], [1.477, 7.14, 15.024], [1.264, 2.172, 17.213], [9.387, 3.69, 15.79], [6.677, 5.95, 24.808], [3.128, 9.446, 21.132], [8.364, 2.403, 12.772], [1.749, 7.698, 22.988], [9.492, 9.453, 24.756], [9.489, 5.957, 24.763], [8.421, 9.375, 21.176], [4.338, 7.264, 15.522], [5.53, 0.7, 24.377], [4.28, 4.207, 22.795], [8.121, 5.953, 23.286], [5.647, 5.944, 20.916], [8.107, 8.204, 16.165], [4.279, 0.7, 22.79], [7.005, 4.202, 22.992], [1.899, 9.384, 19.443], [7.004, 0.701, 22.992], [0.584, 7.742, 18.946], [4.235, 5.96, 24.753], [3.058, 4.064, 19.247], [3.0, 0.669, 19.189], [5.533, 4.202, 24.38], [7.068, 6.05, 19.447], [7.003, 7.702, 22.995], [4.532, 4.153, 20.682], [1.752, 0.7, 22.988], [9.532, 0.702, 22.802], [9.491, 2.451, 24.757], [6.678, 9.452, 24.808], [1.75, 4.204, 22.982], [2.867, 9.449, 23.272], [4.236, 9.453, 24.745], [9.823, 0.617, 20.695], [4.509, 7.687, 20.694], [0.287, 0.7, 24.383], [9.531, 4.204, 22.803], [5.529, 7.701, 24.381], [3.06, 7.67, 19.264], [0.288, 4.2, 24.384], [0.45, 9.384, 20.923], [0.285, 7.699, 24.386], [0.436, 5.915, 20.776], [1.434, 5.946, 24.806], [0.404, 2.363, 20.768], [1.434, 2.454, 24.799], [8.365, 5.942, 21.1], [6.11, 4.182, 19.217], [7.095, 9.435, 19.574], [2.87, 5.951, 23.275], [8.12, 9.452, 23.284], [4.237, 2.452, 24.744], [1.818, 2.397, 19.273], [6.678, 2.451, 24.804], [1.91, 9.368, 17.199], [5.895, 7.754, 19.184], [8.122, 2.451, 23.283], [9.774, 7.68, 20.63], [2.869, 2.453, 23.27], [5.628, 9.506, 20.972], [3.121, 2.4, 21.133], [9.532, 7.698, 22.802], [3.164, 5.9, 21.121], [1.961, 5.865, 19.372], [10.011, 4.794, 17.289], [4.279, 7.7, 22.792], [9.735, 4.229, 20.665], [0.443, 0.417, 18.929], [9.892, 9.274, 16.532], [7.412, 9.724, 17.484], [8.759, 2.292, 14.644], [7.208, 2.159, 17.358], [4.243, 5.82, 17.837], [4.797, 0.853, 16.434], [5.198, 4.652, 15.536], [6.403, 0.626, 16.738], [1.341, 5.808, 17.376], [5.13, 6.084, 16.414], [7.025, 2.357, 19.416], [5.528, 9.713, 13.738], [8.609, 8.135, 14.297], [9.468, 6.661, 16.648], [8.349, 2.749, 20.996], [8.287, 0.723, 19.463], [6.819, 6.627, 16.865], [0.533, 4.1, 18.991], [0.601, 0.383, 16.825], [6.284, 9.276, 15.478], [7.298, 1.044, 15.133], [5.616, 2.346, 20.886], [0.79, 7.683, 16.779], [8.645, 4.746, 18.775], [8.377, 7.754, 19.174]]}, "structure_after_r2SCAN": {"cell_angstrom": [10.5, 10.5, 30.0], "elements": "O O O O Si Si O Si Si Si Si O O Si O O O O Si O O O Si O O O Si Si O Si Si Si Si O O O O Si O O O Si O Si O O O O Si O O O O O O Si Si O Si O O O O O Si O O O O Si O O Hf O O O O O O O O O O O O O O Hf O Hf O Hf O O Hf O O O O O Hf Hf O Hf O O O O O Hf O Hf Hf Hf O Hf O Hf O Hf O O O O O O Hf Hf Hf O Hf O O O Hf Hf Hf O O O O Hf Hf O Sn O O O Sn O O O O Tc O Tc Sn Sn O O O O O O Sn O O O Sn O O", "tags": "111001101011111101001001001001000101011101111011100000110100111010100101112111121122211222112212121121212222222112221212121211122212112121121112111111111111111111111111111", "positions_angstrom": [[1.419, 4.085, 11.067], [10.591, 6.431, 12.984], [1.433, 4.317, 13.728], [1.158, 9.436, 7.269], [10.282, 9.322, 8.076], [6.664, 5.421, 12.16], [2.966, 2.462, 12.391], [3.871, 9.848, 6.584], [0.464, 0.613, 13.081], [7.702, 5.45, 6.535], [4.136, 0.105, 9.449], [4.293, 7.008, 10.816], [1.007, 6.628, 10.333], [9.108, 6.989, 12.813], [4.076, 8.391, 13.117], [10.058, 10.21, 12.133], [6.388, 6.367, 6.336], [4.575, 0.676, 13.273], [8.786, 3.986, 8.928], [4.925, 8.612, 6.414], [10.244, 4.556, 9.187], [4.45, 1.598, 8.905], [5.206, 7.167, 7.097], [5.537, 9.889, 9.857], [5.641, 7.363, 8.662], [8.546, 9.056, 5.496], [4.148, 6.948, 12.421], [4.771, 2.083, 7.392], [7.656, 3.997, 5.801], [1.111, 5.118, 9.836], [1.164, 9.407, 5.658], [3.706, 4.853, 7.992], [9.131, 0.048, 5.899], [4.819, 4.927, 9.181], [3.899, 6.18, 7.056], [8.164, 3.424, 10.313], [9.299, 10.493, 7.528], [7.36, 2.735, 11.535], [6.809, 9.51, 12.193], [5.493, 6.178, 12.99], [9.624, 7.906, 7.615], [9.488, 9.338, 10.878], [2.796, 6.148, 12.685], [6.751, 10.35, 10.807], [3.295, 0.27, 10.845], [0.422, 7.996, 5.25], [1.992, 0.128, 13.152], [6.696, 6.006, 10.662], [5.362, 6.318, 9.823], [3.931, 3.467, 7.16], [6.352, 2.299, 7.26], [4.395, 0.877, 6.349], [0.125, 0.099, 5.192], [2.744, 9.601, 5.399], [8.205, 10.052, 10.192], [1.585, 3.309, 12.447], [9.46, 7.758, 5.979], [10.26, 0.596, 14.63], [7.792, 2.586, 6.606], [8.871, 6.288, 5.759], [6.346, 3.839, 12.151], [6.554, 1.441, 11.035], [9.071, 7.905, 11.49], [8.246, 1.367, 5.616], [3.257, 0.863, 12.37], [8.867, 2.793, 7.817], [0.431, 2.167, 12.652], [2.251, 5.004, 8.691], [7.91, 5.144, 8.141], [1.497, 5.956, 13.601], [3.472, 9.816, 8.172], [0.051, 9.353, 9.667], [4.556, 0.149, 20.429], [5.928, 0.067, 18.694], [1.576, 8.906, 24.569], [8.131, 5.69, 12.76], [1.712, 6.856, 14.903], [1.37, 1.7, 17.007], [9.334, 3.237, 15.676], [6.818, 5.408, 24.571], [3.272, 8.907, 20.896], [8.331, 2.284, 12.754], [1.89, 7.155, 22.752], [9.634, 8.911, 24.519], [9.63, 5.415, 24.526], [8.563, 8.831, 20.937], [4.385, 6.708, 15.429], [5.671, 0.158, 24.14], [4.421, 3.665, 22.559], [8.263, 5.411, 23.049], [5.784, 5.384, 20.664], [8.243, 7.698, 16.03], [4.42, 0.158, 22.554], [7.146, 3.66, 22.756], [2.031, 8.878, 19.226], [7.145, 0.159, 22.755], [0.698, 7.258, 18.732], [4.376, 5.418, 24.517], [3.195, 3.532, 19.016], [3.126, 0.155, 18.981], [5.674, 3.659, 24.143], [7.199, 5.502, 19.203], [7.144, 7.16, 22.758], [4.678, 3.602, 20.445], [1.894, 0.158, 22.752], [9.673, 0.159, 22.565], [9.632, 1.909, 24.52], [6.819, 8.91, 24.571], [1.891, 3.662, 22.746], [3.008, 8.907, 23.035], [4.377, 8.91, 24.508], [9.958, 0.103, 20.474], [4.636, 7.144, 20.452], [0.428, 0.157, 24.146], [9.672, 3.662, 22.566], [5.67, 7.159, 24.144], [3.182, 7.144, 19.028], [0.429, 3.658, 24.147], [0.59, 8.874, 20.712], [0.426, 7.156, 24.15], [0.572, 5.404, 20.552], [1.575, 5.404, 24.57], [0.546, 1.846, 20.556], [1.575, 1.911, 24.563], [8.5, 5.4, 20.862], [6.276, 3.603, 18.966], [7.226, 8.887, 19.354], [3.011, 5.409, 23.038], [8.261, 8.91, 23.048], [4.378, 1.91, 24.508], [1.95, 1.883, 19.058], [6.819, 1.909, 24.567], [2.025, 8.931, 17.019], [6.024, 7.213, 18.962], [8.263, 1.909, 23.046], [9.908, 7.168, 20.401], [3.01, 1.911, 23.033], [5.763, 8.968, 20.744], [3.272, 1.878, 20.901], [9.673, 7.156, 22.565], [3.313, 5.36, 20.881], [2.102, 5.328, 19.15], [10.164, 4.306, 17.063], [4.42, 7.158, 22.556], [9.874, 3.717, 20.438], [0.56, -0.072, 18.72], [10.008, 8.8, 16.349], [7.515, 9.194, 17.284], [8.596, 1.855, 14.596], [7.413, 1.508, 17.09], [4.506, 5.223, 17.702], [4.792, 0.495, 16.427], [5.356, 4.126, 15.299], [6.388, 0.062, 16.534], [1.497, 5.328, 17.166], [5.272, 5.532, 16.217], [7.175, 1.804, 19.17], [5.551, 9.54, 13.636], [8.552, 7.79, 14.13], [9.624, 6.185, 16.412], [8.506, 2.221, 20.745], [8.404, 0.184, 19.258], [6.96, 6.107, 16.639], [0.673, 3.596, 18.782], [0.685, -0.078, 16.629], [6.18, 8.887, 15.405], [7.107, 0.565, 14.828], [5.771, 1.798, 20.65], [0.928, 7.232, 16.624], [8.801, 4.249, 18.538], [8.507, 7.214, 18.934]]}, "run_times": ["melt and quench of 2 cells with the learned potential PET-MAD, 64 runs (171 atoms): 4,347 to 7,940 s each on 4 vCPUs (AMD EPYC).", "r²SCAN relaxation, 126 runs (171 atoms): 133 to 1,594 s each on 16 vCPUs (AMD EPYC, Intel Xeon).", "HSE06 single point, 4 runs (171 atoms): 742 to 1,314 s each on 16 vCPUs (AMD EPYC)."]}